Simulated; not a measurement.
{"film": "Co", "face": "Co(0001)", "precursor": "Co(Me-amd)2", "co_reactants": ["B2H6"], "abbreviations": {"HMe-amd": "N,N'-dimethylacetamidine, C4H10N2", "Me-amd": "N,N'-dimethylacetamidinate, C4H9N2"}, "about": "A calculated cycle of thermal atomic layer deposition (ALD), in growth on one face of the film itself, so it says nothing of nucleation on another material. Its values are calculated, and use a measurement only where they say so. The precursor and the process may never have been tried, and volatility wasn't calculated. * marks an adsorbed species, (g) a gas and (s) a solid. Formulas show which atoms are joined, and no multiple bonds.", "caveat": "In rev-vdW-DF2's tests of this slab with Cl, CO and an adatom, a finer k-mesh than the energies' moved an energy of adsorption by up to 0.02 eV (1.2%), a wider cell (where the site was the same) by 0.01 eV (0.7%), and more held layers by 0.02 eV (0.9%), where the percentages are of those energies' mean size. r²SCAN+rVV10 makes the clean slab a stronger magnet than rev-vdW-DF2 does (1.80 μB an atom against 1.67), and can stand apart on it: counted from CH₄ and H₂, it puts a C atom 0.67 eV higher, against at most 0.13 on the pure metals without spin.", "series": ["Thermal ALD on Co(0001) with B2H6, in which the metal's precursor changes", "Thermal ALD on Co(0001) from Co(Me-amd)2, in which the co-reactant changes", "Thermal ALD from Co(Me-amd)2 and B2H6, in which the film or its face changes"], "conditions": "Co(Me-amd)2 at 10 Pa for 2 s, then B2H6 at 100 Pa for 10 s, each followed by 5 s in vacuum. Single BH3 units are in equilibrium with larger molecules, which are taken to land as such units with no barrier.", "method": {"slab": "The slab was cut from the crystal at rev-vdW-DF2's lattice (a = 2.478, c = 4.003 Å), and is 6.0 Å thick, with its lowest 50% of atoms held. It's a magnet in rev-vdW-DF2, with up to 1.7 μB on an atom, and the learned potentials that proposed its structures take no spin.", "dft": "Plane-wave PAW DFT in our DFT code. Each adsorbed fragment and each step was calculated alone on a slab about 11 to 14 Å wide. Learned potentials proposed poses and paths, and rev-vdW-DF2 gave the structures and the adsorbates' harmonic vibrations. r²SCAN+rVV10, optB88-vdW and RPBE are single points on those. optB88-vdW is close kin to rev-vdW-DF2, so their agreement shows little. RPBE has no dispersion, and can leave a molecule unbound on those structures, which acts as a false barrier to its landing, so its kinetics means little for bulky precursors.", "network": "The steps were listed by rule: the loss of each ligand, the scissions of small fragments, chosen transfers of H and of ligands, and the ways to volatile products. A step outside that list may be faster. A metal complex or silane that any of our cycles doses is taken only in the pose in which it lands, even where a step makes it on the face. Some have a form that is lower by 0.2 to about 2 eV, so such a step can be far too slow. A larger ligand breaks down only by the one or two routes that a rough search with the learned potential PET-MAD found easiest, and takes H in one order. That choice matters: for one Ru precursor, adding other cycles' carbon fragments cut the growth 7 to 600 times, and the precursor's own deposition thousands of times.", "rates": "Harmonic transition-state theory, on the adsorbates' own modes less a saddle's lowest, with those under 50 cm⁻¹ raised to that, and ideal gases with their full entropy. There's no tunnelling, and equivalent paths count once. Diffusion and a molecule's landing in its adsorbed state are assumed to have no barrier. An atom joins or leaves a solid, with no barrier, as a bare adatom. On a flat face a lone one usually lies well above the solid, so the last ligand may leave more easily at a real step or island. A metal atom can also do so with one of the face's O, as at a kink, and in a further run with one halogen. Either can give etching, which may or may not be real. Where DFT's layers of a compound film's own elements, or of Al or Zn, gather into islands, atoms also pass straight between those and the solids, which can speed etching as well as growth, though a step's values are a lone adatom's. Other atoms first have to leave theirs.", "simulation": "Our own mean-field rate equations, with 15 sites a nm² and nothing fitted to measurements, ran from the clean face for up to 100 cycles. Residues can go on building up for thousands, so even a growth that isn't marked as still changing may later fall, or stop. By-products never return, one with a metal, Si or B but no C or H leaves no faster than its vapour pressure in that functional allows (where it isn't also a reactant, and the calculated solids and 100 Pa of O2 can make it up; RPBE's is often many powers of ten above the others', and can give false etching), and the face keeps its structure. In a cycle, residues stay on top and block the face, and a solid that their chemical potentials favour is only noted. The precursor was also run by itself, on the steps that all its cycles on this face share, and once more with its metal's carbides, nitrides, oxides and phosphides free to grow and one atomic layer of the film within reach. Any carbon of its own can also become graphite, with no barrier, in a third such run, and in no other. In those three its own O, and its N except on a nitride, are crowded as its other fragments are. No other solid has a surface of its own, so the model can miss the growth of an oxide that ends a real window. The cycles ended sooner only where they repeated exactly, or were very slow to integrate. Any others are marked as still changing if their deposit varied by over 5% plus 0.005 atoms a nm² in the last 30, unless they swing. A swing's mean can depend on the time steps. Si or B that nothing takes up stays adsorbed, so its dose limits itself by assumption. Bare foreign adatoms that are under 1e-20 a site name no solid, unless the face also holds islands of them, or bare carbon chains.", "crowding": "A fragment's binding weakens as in DFT's layers of it, or of one with the same two or more atoms other than H, and steeply beyond the densest, which a small cell can make too sharp for a large ligand. Any other, and NH3, is raised by the layer's spreading pressure times its van der Waals footprint, and if it's volatile by at most its binding. Any attraction in DFT's layers is left out, unless single atoms gather into islands. A gas with a calculated vapour pressure counts as volatile above 1e-4 Pa, a sharp switch that can itself start or stop the growth. Only this cycle's own layers lend their curves, so another cycle on this face may crowd the same fragment differently. A molecule that may lie on top of the layer takes almost no room, so one that evaporates slowly can pile up past a layer. A metal complex's saddle is raised as its reactants are, and any other by the mean of its two sides. There are no hydrogen bonds between unlike species, so NH3 and H2O are hindered too much. In 5678 of our rev-vdW-DF2 calculations of a fragment or a saddle in a layer of another, made after this rule was chosen, the mean rise was 0.52 eV, and 0.80 eV by this rule, whose mean error was 0.50 eV (77% of the rises' mean size). 40% of those layers were of O, CO, Cl or F, and 75% on pure metals. A full layer can jam, since a step's products need their whole size in it, which can give a false lack of growth. Growth can be very sensitive to those sizes: making one residue 7% smaller cut one cycle's a hundredfold, and giving fragments that differ only in H their own sizes, in place of one, moved some onsets by over 200 K, in several functionals alike. The model also assumes that H crowds only H, that bare metal atoms crowd only each other, that a co-reactant's own O, N, halogen, Si, B, Al or Zn species crowd only each other (but for O beside a halide or oxide precursor), and that all the rest crowd each other. In DFT's layers those groups do crowd each other. The assumption stands in for a real layer's defects and for reactions on top of it, so the groups' amounts can add up to more than a real face holds. One further run has a single group. Where a layer was calculated in two cells, and its lone fragment binds more strongly in the wider one than in the narrower, that gain is left out, as is any smaller repulsion. B with one or two H or halogens and no layer of its own is assumed to be crowded as B is, since by its footprint a full layer of B could never leave."}, "checks_against_measurements": ["This model missed our pass mark against published processes (70% of each outcome right, and temperatures within 50 K, better than guessing their median and 75% in order). So did an earlier version, whose cases guided its changes. It ran at its own doses, on flat faces, and is fitted to no case, but wasn't built blind to any. Growth counted, self-limited or not, at any temperature that the paper tried, unless one foreign solid stayed favoured. The figures are rev-vdW-DF2's. Its new cases are too few for a pass. Of 6 processes that grew the metal, it grew it in 3, but all of those are just old cases with one more dose. In 6 that grew an oxide or a nitride, it grew no metal, but nothing else either. For 7 precursors, its temperatures of decomposition were a mean 219 K from the published ones (42% of the absolute temperature; +162 K with its sign), or 120 K (23%; +40 K) if their carbon can become graphite, against 85 K for guessing their median. Many of the published ones are only upper bounds, and one is disputed. On the old cases, which are no test of the changes, it grew the metal in 19 of the 24 that did (RPBE in 4, and rev-vdW-DF2 in 2 if every adsorbate crowds every other), and wrongly in 3 of the 11 that didn't. It was off by 78 K (16%; +58 K) in 18 lowest reported temperatures of growth, against 47 K for guessing, and by 267 K (50%; +255 K) in 8 of decomposition, or 126 K (24%; +37 K) with graphite, against 86 K. Temperatures outside 50 to 650 °C count as those ends, and without graphite 9 of the 15 precursors didn't decompose below 650 °C. Most of the processes that grew the metal burn the ligands of Ru, Rh or Ir, and none confirms the model's growth from a chloride, or of a silicide or an aluminide.", "The model also missed our pass mark on published processes for Co, Cu, Ni, Pt, W and four nitrides, with no silicide or aluminide among them. They were listed beforehand, but the model was then changed after runs on closely related cycles, and a few weren't calculated. In rev-vdW-DF2 it grew the metal in 13 of 15 that did (7 if every adsorbate crowds every other, and 4 in RPBE), though two of those were only a Cu precursor's own decomposition. The count stayed at 13 until more of nitrogen's steps were added, which made it 14, but that came after these results had been seen, so the gain is no test. It grew the metal in just 2 of 12 more that had been set aside as poorer tests. It grew a conducting nitride in 2 of 10 that did, and only from 450 °C. Of 28 that gave an oxide, another nitride or nothing, it wrongly grew the conductor in 11 (4 with that crowding), and nothing in 14. With O₂ or O₃ as the only co-reactant, all 12 processes of Co, Cu, Ni and W really gave oxides, but it gave the metal in 7. It was off by a mean 122 K (23% of the absolute temperature; +89 K with its sign) in 11 lowest reported temperatures of growth, most of all on the nitrides, against 79 K for guessing their median. In 11 temperatures of decomposition, many only bounds and none on Cu or Ni, it was off by 264 K (51%; +264 K), or 135 K (26%; +84 K) with graphite, against 66 K. Those figures count as 650 °C the 2 that didn't grow below that, and the 7 that didn't decompose (1 with graphite).", "Against the tabulated enthalpies of 26 whole reactions of 12 precursors (halides, carbonyls and RuO₄), for each molecule of precursor, the mean absolute error was 1.57 eV (47% of the mean size) in rev-vdW-DF2, 1.59 (47%) in r²SCAN+rVV10, 1.94 (57%) in optB88-vdW and 1.76 (52%) in RPBE. Every one was too far uphill in every method, so the methods' spread doesn't show this error. VASP repeated three of them in all but RPBE, and was a further 0.05 to 0.36 eV uphill (2% to 13% of the error). In rev-vdW-DF2, 93 differences between them of over 0.3 eV (5.1 on average) were 15% off, and 95% had the right sign. So rev-vdW-DF2 missed our pass mark (0.5 eV and 15%). For 3 that burn two precursors' ligands, the mean absolute error was 5.53 eV (8.9% of the mean size) in rev-vdW-DF2, 4.46 (7.1%) in r²SCAN+rVV10, 5.67 (9.1%) in optB88-vdW and 4.88 (7.8%) in RPBE. So rev-vdW-DF2 missed our pass mark (the same).", "Against 15 barriers of small molecules on Ru, Rh, Ir and NiAl, derived from measurements (three are those of functionals that match molecular beams, one of them RPBE), the mean absolute error was 0.41 eV (46% of the mean size) in rev-vdW-DF2, 0.50 (55%) in r²SCAN+rVV10, 0.35 (39%) in optB88-vdW and 0.16 (18%) in RPBE. On average rev-vdW-DF2 put the 7 from the gas 0.56 eV (77%) too low, the 5 splittings on the surface 0.29 eV (31%) too low and the 3 recombinations 0.28 eV (22%) too high. In rev-vdW-DF2, 29 differences between them of over 0.2 eV (0.87 on average) were 58% off, and 86% had the right sign. So rev-vdW-DF2 missed our pass mark (0.2 eV and 25%, with differences under 50% off and 85% right in sign). RPBE met it. Trends between faces are barely tested. No measured case had a halogen, a precursor or a large ligand, or was on Mo or a silicide.", "Against 9 binding energies of H, O and small molecules on Ru, Rh and Ir, derived from measurements, the mean absolute error was 0.33 eV (29% of the mean size) in rev-vdW-DF2, 0.49 (43%) in r²SCAN+rVV10, 0.33 (29%) in optB88-vdW and 0.29 (25%) in RPBE. In rev-vdW-DF2, all of them were too strong. RPBE's error is mostly that of NH₃ and two alkanes, which it binds too weakly or not at all. In rev-vdW-DF2, 7 differences between them of over 0.2 eV (0.61 on average) were 25% off, and 100% had the right sign. So rev-vdW-DF2 missed our pass mark (0.2 eV and 25%, with differences under 50% off and 85% right in sign). Trends between faces are barely tested. No measured case had a halogen, a precursor or a large ligand, or was on Mo or a compound."], "this_network": {"fragments": 61, "steps": {"with a saddle": 90, "left out for want of a value": 1}, "layers": 14, "left_out": ["CH3NH2* → CH3* + NH2*"]}, "how_steps_are_given": "Each functional's list is the reaction energy and the barrier (electronic, in eV), and log10 of the rate constant per second at 200, 300 and 400 °C. All are for the bare face, and count from reactants that lie apart, so crowding changes them. A rate is the constant times each reactant's coverage, and a landing's is for one site at its dose's pressure. The bonds and the prefactor are rev-vdW-DF2's, and the prefactor goes with the electronic barrier at 300 °C. The lists of fastest steps rank only scissions, chosen transfers and desorption, and not additions or most other reverse steps, which may be faster.", "cycle": {"simulation": "rev-vdW-DF2's at 400 °C", "outcome": "no growth of Co, with solid B favoured", "route": "A closed route for one unit of film, which doesn't run at any useful rate. It's pieced together from the commonest steps in any of that simulation's cycles, with a preference for taking up a co-reactant and for ordinary by-products.", "net": {"reaction": "Co(Me-amd)2(g) + 7/4 BH3(g) → Co(s) + 7/4 BH2N(C(CH3)(NCH3))(CH3)(g) + 1/4 N2(g) + CH4(g)", "electronic energy, and free energy at 200, 300 and 400 °C with each gas at 1 bar, in eV": {"rev-vdW-DF2": [-4.81, -4.62, -4.61, -4.59], "r²SCAN+rVV10": [-4.73, -4.53, -4.52, -4.51], "optB88-vdW": [-4.58, -4.38, -4.37, -4.36], "RPBE": [-4.76, -4.56, -4.55, -4.54]}, "agreement": "The functionals agree on the sign at 300 °C, where they differ by up to 0.24 eV, or 5% of its mean size.", "by_other_methods": {"about": "Enthalpy at 298 K, partly from measurement. The gases and the solid's free atoms are in each method, in Gaussians, with rev-vdW-DF2's vibrations. The atoms condense by their elements' measured enthalpies of sublimation (CRC Handbook, 2000), and a compound forms from its elements in rev-vdW-DF2. It has no spin–orbit coupling, whose lowering of a heavy atom would put deposition further downhill. No rate or simulation uses it. Against the tabulated enthalpies of 12 reductions of gaseous halides and oxides by H₂, the mean absolute error was 0.46 eV (20% of the mean size) in ωB97M-V, 0.55 (23%) in ωB97M(2) and 0.35 (15%) in CCSD(T). So ωB97M-V missed our pass mark (0.5 eV and 15%). On the 26 reactions by which the slabs' methods were checked, the mean absolute error was 0.72 eV (21% of the mean size) in ωB97M-V, 0.85 (25%) in ωB97M(2) and 0.32 (9.4%) in CCSD(T). On the 3 that burn ligands, the mean absolute error was 1.68 eV (2.7% of the mean size) in ωB97M-V, 1.68 (2.7%) in ωB97M(2) and 0.32 (2.1%) in CCSD(T) (on the 1 that gave a value). No scored case had Rh or Ir. The double hybrid ωB97M(2) can break down on Ni and Co complexes: it gives 4.0 eV for Ni(CO)4 → Ni + 4 CO, over twice CCSD(T)'s 1.9. No scored case had Co.", "enthalpy_at_25_°C_eV": {"ωB97M-V": -4.5, "ωB97M(2)": -4.29}}}, "doses": [{"dose": "Co(Me-amd)2", "sum": "Co(Me-amd)2(g) + 5/4 CHC* + 7/4 B* → Co(s) + 7/4 BH2N(C(CH3)(NCH3))(CH3)(g) + 1/4 N2(g) + 7/2 C*", "steps": [{"step": "Co(Me-amd)2(g) → Co(Me-amd)2*", "rev-vdW-DF2": [-3.46, 0.0, 3.7, 3.7, 3.7], "r²SCAN+rVV10": [-3.56, 0.0, 3.7, 3.7, 3.7], "optB88-vdW": [-3.42, 0.0, 3.7, 3.7, 3.7], "RPBE": [0.11, 0.11, -9.7, -9.4, -9.1]}, {"step": "Co(Me-amd)2* → Co(CH3NC(CH3)NCH2)(Me-amd)* + H*", "times": "1/4", "rev-vdW-DF2": [-0.06, 0.66, 7.4, 8.3, 9.0], "r²SCAN+rVV10": [0.13, 0.83, 5.5, 6.8, 7.7], "optB88-vdW": [0.06, 0.78, 6.1, 7.3, 8.1], "RPBE": [0.32, 1.0, 3.8, 5.4, 6.5], "bonds_at_the_saddle": "C–H 1.49 Å", "log10_prefactor": 14.2}, {"step": "Co(CH3NC(CH3)NCH2)(Me-amd)* → Co(Me-amd)* + CH3NC(CH3)NCH2*", "times": "1/4", "rev-vdW-DF2": [0.12, 0.94, 4.4, 6.2, 7.4], "r²SCAN+rVV10": [-0.26, 0.5, 9.1, 10.0, 10.7], "optB88-vdW": [0.0, 0.89, 4.9, 6.6, 7.7], "RPBE": [-0.83, 0.72, 6.8, 8.1, 9.1], "bonds_at_the_saddle": "Co–N 3.36 Å", "log10_prefactor": 14.4}, {"step": "Co(Me-amd)2* → Co(Me-amd)* + Me-amd*", "times": "3/4", "rev-vdW-DF2": [0.13, 1.0, 4.1, 5.9, 7.2], "r²SCAN+rVV10": [-0.25, 0.67, 7.6, 8.8, 9.6], "optB88-vdW": [0.07, 0.94, 4.6, 6.4, 7.6], "RPBE": [-0.59, 0.7, 7.3, 8.5, 9.4], "bonds_at_the_saddle": "Co–N 2.70 Å", "log10_prefactor": 14.7}, {"step": "Co(Me-amd)* → Co* + Me-amd*", "rev-vdW-DF2": [0.01, 0.22, 10.8, 11.1, 11.4], "r²SCAN+rVV10": [-0.04, 0.31, 9.8, 10.4, 10.8], "optB88-vdW": [0.03, 0.2, 11.0, 11.3, 11.6], "RPBE": [0.01, 0.17, 11.2, 11.5, 11.7], "bonds_at_the_saddle": "Co–N 2.85 Å", "log10_prefactor": 13.1}, {"step": "CH3NC(CH3)NCH2* → CH3NC(CH3)NCH* + H*", "times": "1/4", "rev-vdW-DF2": [-0.24, 0.3, 11.1, 11.5, 11.8], "r²SCAN+rVV10": [-0.26, 0.26, 11.6, 11.9, 12.1], "optB88-vdW": [-0.15, 0.42, 9.9, 10.5, 10.9], "RPBE": [-0.13, 0.43, 9.8, 10.4, 10.8], "bonds_at_the_saddle": "C–H 1.58 Å", "log10_prefactor": 14.2}, {"step": "CH3NC(CH3)NCH* → CH3NC(CH3)NC* + H*", "times": "1/4", "rev-vdW-DF2": [-0.18, 1.0, 3.0, 4.6, 5.7], "r²SCAN+rVV10": [-0.09, 1.31, -0.3, 1.9, 3.4], "optB88-vdW": [-0.19, 1.11, 1.9, 3.7, 4.9], "RPBE": [-0.34, 1.42, -1.4, 0.9, 2.6], "bonds_at_the_saddle": "C–H 1.62 Å", "log10_prefactor": 13.4}, {"step": "CH3NC(CH3)NC* → CH2NC(CH3)NC* + H*", "times": "1/4", "rev-vdW-DF2": [0.01, 0.74, 5.8, 7.0, 7.8], "r²SCAN+rVV10": [-0.23, 0.78, 5.4, 6.6, 7.5], "optB88-vdW": [0.17, 0.86, 4.5, 5.9, 6.8], "RPBE": [0.43, 0.99, 3.1, 4.7, 5.8], "bonds_at_the_saddle": "C–H 1.54 Å", "log10_prefactor": 13.5}, {"step": "CH2NC(CH3)NC* → CHNC(CH3)NC* + H*", "times": "1/4", "rev-vdW-DF2": [-0.24, 0.38, 10.2, 10.7, 11.1], "r²SCAN+rVV10": [0.02, 0.54, 8.5, 9.3, 9.9], "optB88-vdW": [-0.21, 0.42, 9.7, 10.3, 10.8], "RPBE": [-0.25, 0.46, 9.3, 10.0, 10.5], "bonds_at_the_saddle": "C–H 1.59 Å", "log10_prefactor": 14.0}, {"step": "CHNC(CH3)NC* → CNC(CH3)NC* + H*", "times": "1/4", "rev-vdW-DF2": [-0.55, 0.23, 12.5, 12.8, 13.0], "r²SCAN+rVV10": [-0.6, 0.12, 13.0, 13.1, 13.1], "optB88-vdW": [-0.53, 0.27, 12.1, 12.4, 12.7], "RPBE": [-0.7, 0.07, 13.0, 13.1, 13.1], "bonds_at_the_saddle": "C–H 1.39 Å", "log10_prefactor": 14.8}, {"step": "CNC(CH3)NC* → CNC(CH2)NC* + H*", "times": "1/4", "rev-vdW-DF2": [0.61, 1.38, -1.5, 0.8, 2.4], "r²SCAN+rVV10": [0.6, 1.53, -3.1, -0.5, 1.3], "optB88-vdW": [0.64, 1.55, -3.3, -0.7, 1.1], "RPBE": [0.74, 2.1, -9.2, -5.5, -3.0], "bonds_at_the_saddle": "C–H 1.53 Å", "log10_prefactor": 13.0}, {"step": "CNC(CH2)NC* → CH2CNC* + CN*", "times": "1/4", "rev-vdW-DF2": [0.28, 1.16, 0.7, 2.7, 4.1], "r²SCAN+rVV10": [0.17, 1.3, -0.8, 1.5, 3.1], "optB88-vdW": [0.38, 1.28, -0.6, 1.7, 3.2], "RPBE": [0.86, 1.76, -5.8, -2.6, -0.4], "bonds_at_the_saddle": "N–C 1.98 Å", "log10_prefactor": 12.9}, {"step": "CH2CNC* → CH2C* + CN*", "times": "1/4", "rev-vdW-DF2": [-0.82, 0.32, 10.4, 11.0, 11.4], "r²SCAN+rVV10": [-1.02, 0.19, 11.8, 12.2, 12.4], "optB88-vdW": [-0.85, 0.3, 10.6, 11.2, 11.6], "RPBE": [-0.83, 0.27, 11.0, 11.5, 11.8], "bonds_at_the_saddle": "N–C 1.78 Å", "log10_prefactor": 13.9}, {"step": "CH2C* → CHC* + H*", "times": "1/4", "rev-vdW-DF2": [-0.21, 0.66, 7.3, 8.3, 8.9], "r²SCAN+rVV10": [-0.42, 0.54, 8.5, 9.3, 9.8], "optB88-vdW": [-0.1, 0.79, 5.9, 7.1, 8.0], "RPBE": [-0.03, 0.85, 5.3, 6.6, 7.5], "bonds_at_the_saddle": "C–H 1.37 Å", "log10_prefactor": 14.0}, {"step": "CHC* → C2* + H*", "times": "3/2", "rev-vdW-DF2": [0.48, 1.22, 1.7, 3.8, 5.3], "r²SCAN+rVV10": [0.34, 1.28, 1.1, 3.3, 4.9], "optB88-vdW": [0.49, 1.25, 1.4, 3.5, 5.1], "RPBE": [0.53, 1.31, 0.8, 3.1, 4.7], "bonds_at_the_saddle": "C–H 1.69 Å", "log10_prefactor": 14.6}, {"step": "C2* → 2 C*", "times": "3/2", "rev-vdW-DF2": [0.29, 1.45, -2.0, 0.7, 2.5], "r²SCAN+rVV10": [1.29, 2.15, -9.4, -5.5, -2.7], "optB88-vdW": [0.31, 1.49, -2.4, 0.3, 2.2], "RPBE": [0.58, 1.64, -4.0, -1.0, 1.1], "bonds_at_the_saddle": "C–C 1.90 Å", "log10_prefactor": 13.4}, {"step": "Co* → Co(s)", "reaction_energy_eV": {"rev-vdW-DF2": -1.03, "r²SCAN+rVV10": -0.95, "optB88-vdW": -0.98, "RPBE": -0.94}}, {"step": "CN* + H* → HCN*", "times": "1/2", "rev-vdW-DF2": [-0.03, 0.89, 4.2, 5.9, 7.0], "r²SCAN+rVV10": [0.04, 1.07, 2.4, 4.3, 5.7], "optB88-vdW": [-0.03, 0.91, 4.0, 5.7, 6.9], "RPBE": [-0.04, 0.91, 4.0, 5.7, 6.9], "bonds_at_the_saddle": "C–H 1.60 Å", "log10_prefactor": 13.7}, {"step": "HCN* → CH* + N*", "times": "1/2", "rev-vdW-DF2": [-0.03, 1.21, 0.3, 2.5, 4.1], "r²SCAN+rVV10": [0.79, 1.7, -4.9, -1.8, 0.4], "optB88-vdW": [-0.06, 1.2, 0.4, 2.6, 4.1], "RPBE": [0.16, 1.31, -0.8, 1.6, 3.3], "bonds_at_the_saddle": "C–N 1.89 Å", "log10_prefactor": 13.1}, {"step": "CH* → C* + H*", "times": "1/2", "rev-vdW-DF2": [0.28, 1.03, 3.3, 5.1, 6.3], "r²SCAN+rVV10": [0.4, 1.22, 1.3, 3.4, 4.9], "optB88-vdW": [0.33, 1.09, 2.7, 4.5, 5.9], "RPBE": [0.44, 1.2, 1.6, 3.6, 5.1], "bonds_at_the_saddle": "C–H 1.66 Å", "log10_prefactor": 14.2}, {"step": "B* + H* → BH*", "times": "7/4", "rev-vdW-DF2": [-0.25, 0.41, 9.5, 10.3, 10.8], "r²SCAN+rVV10": [-0.33, 0.46, 8.9, 9.8, 10.4], "optB88-vdW": [-0.33, 0.42, 9.4, 10.2, 10.8], "RPBE": [-0.43, 0.41, 9.5, 10.2, 10.8], "bonds_at_the_saddle": "B–H 1.92 Å", "log10_prefactor": 13.9}, {"step": "BH* + H* → BH2*", "times": "7/4", "rev-vdW-DF2": [0.08, 0.23, 11.3, 11.8, 12.1], "r²SCAN+rVV10": [0.01, 0.23, 11.3, 11.8, 12.1], "optB88-vdW": [0.07, 0.24, 11.2, 11.7, 12.0], "RPBE": [0.03, 0.22, 11.5, 11.9, 12.2], "bonds_at_the_saddle": "B–H 1.88 Å", "log10_prefactor": 13.8}, {"step": "Me-amd* + BH2* → BH2N(C(CH3)(NCH3))(CH3)*", "times": "7/4", "rev-vdW-DF2": [-0.72, 0.15, 10.5, 10.9, 11.1], "r²SCAN+rVV10": [-0.82, 0.2, 10.0, 10.4, 10.7], "optB88-vdW": [-0.7, 0.13, 10.7, 11.0, 11.2], "RPBE": [-0.68, 0.17, 10.3, 10.7, 10.9], "bonds_at_the_saddle": "B–N 2.32 Å", "log10_prefactor": 12.1}, {"step": "BH2N(C(CH3)(NCH3))(CH3)* → BH2N(C(CH3)(NCH3))(CH3)(g)", "times": "7/4", "rev-vdW-DF2": [2.39, 2.39, -5.5, -1.1, 1.9], "r²SCAN+rVV10": [2.73, 2.73, -9.1, -4.1, -0.6], "optB88-vdW": [2.33, 2.33, -4.9, -0.6, 2.3], "RPBE": [0.54, 0.54, 13.0, 13.1, 13.1], "log10_prefactor": 19.9}, {"step": "2 N* → N2*", "times": "1/4", "rev-vdW-DF2": [0.59, 2.22, -9.6, -5.5, -2.6], "r²SCAN+rVV10": [-0.26, 1.71, -4.2, -1.0, 1.2], "optB88-vdW": [0.5, 2.23, -9.8, -5.6, -2.7], "RPBE": [-0.18, 2.02, -7.4, -3.7, -1.1], "bonds_at_the_saddle": "N–N 1.77 Å", "log10_prefactor": 14.0}, {"step": "N2* → N2(g)", "times": "1/4", "rev-vdW-DF2": [0.58, 0.58, 9.7, 10.6, 11.2], "r²SCAN+rVV10": [0.59, 0.59, 9.5, 10.5, 11.1], "optB88-vdW": [0.57, 0.57, 9.7, 10.6, 11.2], "RPBE": [0.12, 0.12, 13.0, 13.1, 13.1], "log10_prefactor": 15.7}]}, {"dose": "B2H6", "sum": "7/4 BH3(g) + 7/2 C* → CH4(g) + 5/4 CHC* + 7/4 B*", "steps": [{"step": "BH3(g) → BH3*", "times": "7/4", "rev-vdW-DF2": [-2.33, 0.0, 0.8, 2.4, 3.6], "r²SCAN+rVV10": [-2.44, 0.0, 0.1, 1.9, 3.2], "optB88-vdW": [-2.15, 0.0, 1.4, 2.9, 4.0], "RPBE": [-1.66, 0.0, 1.3, 2.9, 4.0]}, {"step": "BH3* → BH2* + H*", "times": "7/4", "rev-vdW-DF2": [0.05, 0.33, 10.7, 11.3, 11.7], "r²SCAN+rVV10": [0.15, 0.33, 10.7, 11.3, 11.7], "optB88-vdW": [0.06, 0.34, 10.6, 11.1, 11.5], "RPBE": [0.02, 0.28, 11.3, 11.7, 12.1], "bonds_at_the_saddle": "B–H 1.72 Å", "log10_prefactor": 14.2}, {"step": "BH2* → BH* + H*", "times": "7/4", "rev-vdW-DF2": [-0.08, 0.15, 12.3, 12.6, 12.7], "r²SCAN+rVV10": [-0.01, 0.21, 11.7, 12.0, 12.3], "optB88-vdW": [-0.07, 0.17, 12.2, 12.4, 12.6], "RPBE": [-0.03, 0.18, 12.0, 12.3, 12.5], "bonds_at_the_saddle": "B–H 1.88 Å", "log10_prefactor": 13.9}, {"step": "BH* → B* + H*", "times": "7/4", "rev-vdW-DF2": [0.25, 0.66, 6.7, 7.8, 8.6], "r²SCAN+rVV10": [0.33, 0.79, 5.3, 6.7, 7.7], "optB88-vdW": [0.33, 0.74, 5.8, 7.1, 8.0], "RPBE": [0.43, 0.84, 4.8, 6.3, 7.3], "bonds_at_the_saddle": "B–H 1.92 Å", "log10_prefactor": 13.6}, {"step": "C* + H* → CH*", "rev-vdW-DF2": [-0.28, 0.75, 5.6, 7.0, 8.0], "r²SCAN+rVV10": [-0.4, 0.82, 4.9, 6.4, 7.5], "optB88-vdW": [-0.33, 0.76, 5.5, 7.0, 8.0], "RPBE": [-0.44, 0.75, 5.6, 7.0, 8.0], "bonds_at_the_saddle": "C–H 1.66 Å", "log10_prefactor": 13.7}, {"step": "CH* + H* → CH2*", "rev-vdW-DF2": [0.38, 0.57, 7.3, 8.4, 9.1], "r²SCAN+rVV10": [0.24, 0.61, 6.9, 8.0, 8.8], "optB88-vdW": [0.37, 0.59, 7.1, 8.2, 9.0], "RPBE": [0.31, 0.56, 7.4, 8.4, 9.2], "bonds_at_the_saddle": "C–H 1.58 Å", "log10_prefactor": 13.4}, {"step": "CH2* + H* → CH3*", "rev-vdW-DF2": [-0.1, 0.55, 7.5, 8.6, 9.4], "r²SCAN+rVV10": [-0.29, 0.56, 7.5, 8.6, 9.3], "optB88-vdW": [-0.14, 0.55, 7.5, 8.6, 9.4], "RPBE": [-0.22, 0.55, 7.6, 8.7, 9.4], "bonds_at_the_saddle": "C–H 1.71 Å", "log10_prefactor": 13.5}, {"step": "CH3* + H* → CH4*", "rev-vdW-DF2": [0.22, 1.1, 2.5, 4.6, 6.1], "r²SCAN+rVV10": [0.35, 1.29, 0.4, 2.9, 4.7], "optB88-vdW": [0.06, 1.04, 3.2, 5.2, 6.6], "RPBE": [-0.34, 0.93, 4.4, 6.2, 7.5], "bonds_at_the_saddle": "C–H 1.57 Å", "log10_prefactor": 14.3}, {"step": "CH4* → CH4(g)", "rev-vdW-DF2": [0.13, 0.13, 11.5, 11.5, 11.5], "r²SCAN+rVV10": [0.16, 0.16, 11.1, 11.2, 11.2], "optB88-vdW": [0.17, 0.17, 11.0, 11.1, 11.2], "RPBE": [-0.06, 0.0, 13.0, 13.1, 12.9], "log10_prefactor": 12.6}, {"step": "2 C* → C2*", "times": "5/4", "rev-vdW-DF2": [-0.29, 1.16, 1.1, 3.2, 4.8], "r²SCAN+rVV10": [-1.29, 0.87, 4.3, 5.9, 7.0], "optB88-vdW": [-0.31, 1.18, 0.9, 3.1, 4.6], "RPBE": [-0.58, 1.06, 2.2, 4.2, 5.5], "bonds_at_the_saddle": "C–C 1.90 Å", "log10_prefactor": 13.5}, {"step": "C2* + H* → CHC*", "times": "5/4", "rev-vdW-DF2": [-0.48, 0.74, 5.9, 7.3, 8.3], "r²SCAN+rVV10": [-0.34, 0.94, 3.8, 5.6, 6.8], "optB88-vdW": [-0.49, 0.76, 5.7, 7.1, 8.1], "RPBE": [-0.53, 0.78, 5.5, 7.0, 8.0], "bonds_at_the_saddle": "C–H 1.69 Å", "log10_prefactor": 13.9}]}]}, "competing_reactions": {"fastest_steps_of_each_reactant_and_ligand": {"Co(Me-amd)2*": [{"step": "Co(Me-amd)2* → Co(CH3NC(CH3)NCH2)(Me-amd)* + H*", "values": "as above"}, {"step": "Co(Me-amd)2* → Co(Me-amd)* + Me-amd*", "values": "as above"}, {"step": "Co(Me-amd)2* + H* → Co(Me-amd)* + HMe-amd*", "rev-vdW-DF2": [0.54, 1.95, -5.2, -1.6, 0.9], "r²SCAN+rVV10": [0.25, 1.79, -3.4, -0.2, 2.1], "optB88-vdW": [0.5, 1.93, -4.9, -1.4, 1.1], "RPBE": [-0.04, 1.48, -0.2, 2.5, 4.4], "bonds_at_the_saddle": "Co–N 3.67 Å, N–H 1.38 Å", "log10_prefactor": 15.6}, {"step": "Co(Me-amd)2* → Co(Me-amd)2(g)", "rev-vdW-DF2": [3.46, 3.46, -11.6, -5.3, -0.8], "r²SCAN+rVV10": [3.56, 3.56, -12.6, -6.1, -1.6], "optB88-vdW": [3.42, 3.42, -11.2, -4.9, -0.5], "RPBE": [-0.11, 0.0, 13.0, 13.1, 13.1], "log10_prefactor": 25.2}], "BH3*": [{"step": "BH3* → BH2* + H*", "values": "as above"}, {"step": "BH3* → BH3(g)", "rev-vdW-DF2": [2.33, 2.33, -8.0, -3.7, -0.7], "r²SCAN+rVV10": [2.44, 2.44, -9.1, -4.6, -1.5], "optB88-vdW": [2.15, 2.15, -6.0, -2.0, 0.7], "RPBE": [1.66, 1.66, -0.7, 2.3, 4.4], "log10_prefactor": 16.9}], "Me-amd*": [{"step": "Me-amd* → CH3NC(CH3)NCH2* + H*", "rev-vdW-DF2": [-0.08, 0.61, 8.0, 8.9, 9.5], "r²SCAN+rVV10": [0.13, 0.75, 6.4, 7.6, 8.4], "optB88-vdW": [-0.01, 0.71, 6.9, 8.0, 8.8], "RPBE": [0.08, 0.76, 6.4, 7.5, 8.4], "bonds_at_the_saddle": "C–H 1.53 Å", "log10_prefactor": 14.2}]}, "the_precursor_alone": {"about": "One dose and purge of the precursor on the clean face at 400 °C, in rev-vdW-DF2's simulation.", "gases_given_off_less_taken_up_per_nm2": {"H2(g)": 25, "HCN(g)": 14, "Co(Me-amd)2(g)": -3.5}, "left_on_each_nm2": {"C*": 14, "C2*": 0.052}, "one_of_its_routes": "Co(Me-amd)2(g) → Co(s) + 4 HCN(g) + 7 H2(g) + 4 C*", "steps": [{"step": "Co(Me-amd)2(g) → Co(Me-amd)2*", "values": "as above"}, {"step": "Co(Me-amd)2* → Co(CH3NC(CH3)NCH2)(Me-amd)* + H*", "values": "as above"}, {"step": "Co(CH3NC(CH3)NCH2)(Me-amd)* → Co(Me-amd)* + CH3NC(CH3)NCH2*", "values": "as above"}, {"step": "Co(Me-amd)* → Co* + Me-amd*", "values": "as above"}, {"step": "Me-amd* → CH3NC(CH3)NCH2* + H*", "values": "as above"}, {"step": "CH3NC(CH3)NCH2* → CH3NC(CH3)NCH* + H*", "times": "2", "values": "as above"}, {"step": "CH3NC(CH3)NCH* → CH3NC(CH3)NC* + H*", "times": "2", "values": "as above"}, {"step": "CH3NC(CH3)NC* → CH2NC(CH3)NC* + H*", "times": "2", "values": "as above"}, {"step": "CH2NC(CH3)NC* → CHNC(CH3)NC* + H*", "times": "2", "values": "as above"}, {"step": "CHNC(CH3)NC* → CNC(CH3)NC* + H*", "times": "2", "values": "as above"}, {"step": "CNC(CH3)NC* → CNC(CH2)NC* + H*", "times": "2", "values": "as above"}, {"step": "CNC(CH2)NC* → CH2CNC* + CN*", "times": "2", "values": "as above"}, {"step": "CH2CNC* → CH2C* + CN*", "times": "2", "values": "as above"}, {"step": "CH2C* → CHC* + H*", "times": "2", "values": "as above"}, {"step": "CHC* → CH* + C*", "times": "2", "rev-vdW-DF2": [0.49, 1.36, -1.0, 1.4, 3.2], "r²SCAN+rVV10": [1.23, 1.84, -6.2, -2.9, -0.5], "optB88-vdW": [0.47, 1.36, -1.1, 1.3, 3.1], "RPBE": [0.66, 1.48, -2.4, 0.3, 2.2], "bonds_at_the_saddle": "C–C 1.91 Å", "log10_prefactor": 13.3}, {"step": "CH* → C* + H*", "times": "2", "values": "as above"}, {"step": "CN* + H* → HCN*", "times": "4", "values": "as above"}, {"step": "HCN* → HCN(g)", "times": "4", "rev-vdW-DF2": [1.91, 1.91, -3.1, 0.4, 2.8], "r²SCAN+rVV10": [2.08, 2.08, -4.9, -1.1, 1.5], "optB88-vdW": [1.76, 1.76, -1.4, 1.7, 3.9], "RPBE": [1.01, 1.01, 6.5, 8.3, 9.5], "log10_prefactor": 17.2}, {"step": "2 H* → H2*, with no saddle by assumption", "times": "7", "note": "Many starts of H2* fell apart as they relaxed on the learned potential PET-MAD, so the simulation lets it split and rejoin with no saddle, beside any path that has one. DFT didn't test that.", "reaction_energy_eV": {"rev-vdW-DF2": 0.81, "r²SCAN+rVV10": 0.94, "optB88-vdW": 0.78, "RPBE": 0.78}}, {"step": "H2* → H2(g)", "times": "7", "rev-vdW-DF2": [0.29, 0.29, 11.6, 12.0, 12.3], "r²SCAN+rVV10": [0.34, 0.34, 11.0, 11.6, 11.9], "optB88-vdW": [0.22, 0.22, 12.4, 12.7, 12.9], "RPBE": [0.02, 0.02, 13.0, 13.1, 13.1], "log10_prefactor": 14.6}, {"step": "Co* → Co(s)", "values": "as above"}]}, "by_thermodynamics": {"about": "Each reactant's most favourable overall reaction by itself or with the film, whatever its rate, among the calculated solids and this network's gases, by rev-vdW-DF2's free energy at 300 °C.", "Co(Me-amd)2": {"reaction": "Co(Me-amd)2(g) → Co(s) + 7/2 C(s) + 2 N2(g) + 9/2 CH4(g)", "electronic energy, and free energy at 200, 300 and 400 °C with each gas at 1 bar, in eV": {"rev-vdW-DF2": [-3.82, -7.5, -8.17, -8.82], "r²SCAN+rVV10": [-3.8, -7.48, -8.15, -8.8], "optB88-vdW": [-3.9, -7.58, -8.25, -8.9], "RPBE": [-4.54, -8.22, -8.89, -9.55]}, "agreement": "The functionals agree on the sign at 300 °C, where they differ by up to 0.74 eV, or 9% of its mean size."}, "B2H6": {"reaction": "2 Co(s) + B2H6(g) → 2 CoB(s) + 3 H2(g)", "electronic energy, and free energy at 200, 300 and 400 °C with each gas at 1 bar, in eV": {"rev-vdW-DF2": [-1.73, -3.04, -3.24, -3.45], "r²SCAN+rVV10": [-1.18, -2.49, -2.69, -2.9], "optB88-vdW": [-1.36, -2.67, -2.87, -3.08], "RPBE": [-1.19, -2.5, -2.7, -2.91]}, "agreement": "The functionals agree on the sign at 300 °C, where they differ by up to 0.55 eV, or 19% of its mean size."}}, "decomposition_in_the_gas": {"method": "Single points in Gaussian bases in our DFT code, on PBE0-D3(BJ) structures, for the single steps that a search with the learned potential OrbMol-v2 found likeliest. Saddles have transition-state theory's rates, and bonds that break without one a ceiling, from rejoining at every collision. The rates are for 10 Pa of the vapour in 100 Pa of N2, and are forward ones alone, so less is lost where the products rejoin. Surfaces, chains and routes of several steps aren't counted, and can be far faster. Against 5 measured rates of silanes' and aluminium alkyls' eliminations at high pressure, the rates were off by a mean factor of 18.1 in ωB97M-V, 19.8 in PBE0-D3(BJ) and 86.0 in r²SCAN-D4. As free-energy barriers, in ωB97M-V, 8 differences between them of over 0.2 eV (0.68 on average) were 29% off, and 100% had the right sign. So ωB97M-V missed our pass mark (tenfold, with differences under 50% off and 85% right in sign). No transition metal's rate was checked, nor the slowing at low pressure. These rates aren't in the simulation.", "Co(Me-amd)2": {"fastest_at_400_°C": "Co(Me-amd)2 → CoH(Me-amd) + CH3NC(CH3)NCH2", "log10 of a ceiling on the calculated channels' forward rate per second at 200, 300 and 400 °C": {"ωB97M-V": [-8.4, -3.3, 0.2], "PBE0-D3(BJ)": [-9.8, -4.4, -0.7], "r²SCAN-D4": [-8.3, -3.6, -0.1], "ωB97M(2)": [-9.2, -4.0, -0.3]}}, "B2H6": {"fastest_at_400_°C": "BH3 → BH + H2", "doubts": ["These are the rates of the route through single BH3 alone, and neither the vapour's rate nor a ceiling on it: at 300 °C it's mostly oligomers, which may decompose far faster by themselves.", "The splitting of B2H6 isn't counted as decomposition. In ωB97M-V, under 0.1% of the formula units in 10 Pa are single BH3 at 100 °C, and 12.3% at 400 °C. The total lacks their reactions with each other, and the oligomers' own channels."], "log10 of the calculated channels' forward rate per second at 200, 300 and 400 °C": {"ωB97M-V": [-31.9, -23.5, -17.6], "PBE0-D3(BJ)": [-34.6, -25.7, -19.4], "r²SCAN-D4": [-33.9, -25.1, -19.0], "ωB97M(2)": [-32.9, -24.3, -18.2], "CCSD(T)": [-30.6, -22.4, -16.6]}}}}, "simulated_growth": {"about": "Simulated every 25 °C. Growth is the metal's atoms a nm² in the last cycle, and counts from 0.15. It's unlimited, as in chemical vapour deposition, if it's over 30 or if a dose of the precursor by itself still deposits over a quarter as much after 200 to 1,900 s of it, on the shared steps, which lack any traps or routes that this cycle's add. That deposit may then still be changing, by tenfold or more. What one reactant deposits otherwise is named at about that share, and etching is a net loss of the metal. Such rates assume an endless supply of gas. Self-limited growth needn't be saturated, since the cycle may clear the residues that stop a reactant by itself. A window is where growth is self-limited, the metal's share of the deposit is within 9 at.% of the film's, the precursor doesn't go on depositing with its residues, and no foreign solid is named. One is named only if it's favoured at the end of every dose (in unlimited growth, of the precursor's), among the elements and the incomplete set of compounds, nearly all binary, that were calculated. The face also has to hold over one atom a nm² of each of its foreign elements, even if only in whole ligands, so a solid may be favoured within a window too. Of several, the one that gains most for each of its atoms is named, though another may be more stable. All four functionals put every checked deposition from a halide, a carbonyl or RuO4 too far uphill, by about half of its enthalpy's mean size, so a lack of growth, or etching, may be false even where they agree.", "doubt": "The precursor's carbon has no sink in the model's main runs, so any that stays shuts the face, and limits the growth by assumption. A lack of deposition by the precursor alone, or a window's upper end, is therefore no sign that it's stable. In the other limit, if its carbon can also become graphite with no barrier, which may be too easy, the precursor alone first goes on depositing at 250 °C in rev-vdW-DF2. Only bare C atoms and chains become graphite, so any other fragments can jam the face, and delay that by over 100 K. Each functional takes free Co(Me-amd)2 at its own lowest spin, with 1 unpaired electron in rev-vdW-DF2, but 3 in r²SCAN+rVV10. On the face they all began from rev-vdW-DF2's spin, so one that favours another may bind it too weakly, by up to several tenths of an eV. Near or below the simulated amounts of B* and C*, DFT's layers rebuild the face or react, so their saturation is unsure, and a real face may go on reacting.", "rev-vdW-DF2": {"outcomes": {"50 to 125 °C": "no growth of Co, with solid BN favoured", "150 to 650 °C": "no growth of Co, with solid B favoured"}, "°C": [100, 150, 200, 250, 300, 350, 400], "Co in a cycle": [0, 0, 0.0077, 0, 0, 0, 0], "Co from the precursor alone, with no sink for its carbon": [0, 0, 0, 0, 0, 0, 0], "Co from the precursor alone, if its residues can form solids, and its carbon graphite, with no barrier": [0, 0, 0, 0.4, 1.8, 12, 78], "C left in broken ligands by its first dose": [12, 12, 12, 11, 9.8, 14, 14], "at_400_°C_where_the_cycles_give_no_growth": {"left_on_each_nm2": {"B*": 25, "C*": 14}, "most_limiting_step": "The face is still slowly filling with C, of which the doses remove less than they bring."}}, "r²SCAN+rVV10": {"outcomes": {"50 to 100 °C": "no growth of Co, with solid B favoured", "125 to 150 °C": "no growth of Co, with solid BN favoured", "175 to 650 °C": "no growth of Co, with solid B favoured"}, "°C": [100, 150, 200, 250, 300, 350, 400], "Co in a cycle": [0.0054, 0, 0, 0, 0, 0, 0], "Co from the precursor alone, with no sink for its carbon": [0.0061, 0, 0, 0, 0, 0, 0], "Co from the precursor alone, if its residues can form solids, and its carbon graphite, with no barrier": [0.0061, 0, 0, 0.0067, 0.32, 2.2, 9.3], "C left in broken ligands by its first dose": [12, 12, 12, 12, 12, 8.2, 9.5], "at_400_°C_where_the_cycles_give_no_growth": {"left_on_each_nm2": {"B*": 25, "C2*": 4.5, "C*": 0.78}, "most_limiting_step": "The face is still slowly filling with C, of which the doses remove less than they bring."}}, "optB88-vdW": {"outcomes": {"50 to 75 °C": "no growth of Co, with solid B favoured", "100 °C": "no growth of Co, with solid BN favoured", "125 to 650 °C": "no growth of Co, with solid B favoured"}, "°C": [100, 150, 200, 250, 300, 350, 400], "Co in a cycle": [0, 0, 0, 0, 0, 0, 0], "Co from the precursor alone, with no sink for its carbon": [0, 0, 0, 0.02, 0, 0, 0], "Co from the precursor alone, if its residues can form solids, and its carbon graphite, with no barrier": [0, 0, 0, 0.052, 0.79, 2.6, 14], "C left in broken ligands by its first dose": [12, 12, 12, 12, 10, 11, 14], "at_400_°C_where_the_cycles_give_no_growth": {"left_on_each_nm2": {"B*": 25, "C*": 14, "C2*": 0.1}, "most_limiting_step": "The face is still slowly filling with C, of which the doses remove less than they bring."}}, "RPBE": {"outcomes": {"50 °C": "no growth of Co, with solid CoB favoured", "75 to 650 °C": "no growth of Co, with solid B favoured"}, "°C": [100, 150, 200, 250, 300, 350, 400], "Co in a cycle": [0, 0, 0, 0, 0, 0, 0], "Co from the precursor alone, with no sink for its carbon": [0, 0, 0, 0, 0, 0, 0], "Co from the precursor alone, if its residues can form solids, and its carbon graphite, with no barrier": [0, 0, 0, 0, 0, 0, 0], "C left in broken ligands by its first dose": [0, 0, 0, 0, 0, 0, 0], "at_400_°C_where_the_cycles_give_no_growth": {"left_on_each_nm2": {"B*": 24}}}, "rev-vdW-DF2, if every adsorbate crowds every other": {"50 to 100 °C": "no growth of Co, with solid CoB favoured", "125 to 175 °C": "no growth of Co, with solid C favoured", "200 °C": "no growth of Co, with solid B13C2 favoured", "225 to 250 °C": "no growth of Co, with solid BN favoured", "275 °C": "no growth of Co, with solid B13C2 favoured", "300 °C": "no growth of Co, with solid CoB favoured", "325 to 650 °C": "no growth of Co, with solid B favoured"}}, "one_simulated_cycle": {"about": "Cycle 100 of rev-vdW-DF2's simulation at 400 °C, on each nm². Only the largest amounts are given.", "doses": [{"dose": "Co(Me-amd)2", "gases_given_off_less_taken_up": {}, "left_after_its_purge": {"B*": 25, "C*": 14}}, {"dose": "B2H6", "gases_given_off_less_taken_up": {}, "left_after_its_purge": {"B*": 25, "C*": 14}}]}, "simulated_window_up_to_400_°C": {"rev-vdW-DF2": "none", "r²SCAN+rVV10": "none", "optB88-vdW": "none", "RPBE": "none", "agreement": "No functional has one.", "rev-vdW-DF2, if every adsorbate crowds every other": "none", "rev-vdW-DF2, if the steps whose tops weren't found have no barrier": "none"}}